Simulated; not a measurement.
{"formula": "Mg6GaSn", "space_group": "Amm2", "property": "electric field gradients and quadrupole couplings", "method": {"name": "r²SCAN", "program": "dft", "known_error": "In our tests on 74 crystals, 83 quadrupole couplings of various elements lay typically 10% from the measured ones, and within 25% four times in five, though small ones can be far off."}, "notes": ["The gradients are for atoms at rest. Vzz is the tensor's principal value of largest size. A coupling is the size of eQVzz/h, for the isotope's tabulated quadrupole moment Q (Stone, IAEA, INDC(NDS)-0833, 2021). A site's number counts its element's sites in the structure's order.", "Spin–orbit coupling is left out, which can move the gradients at and beside Sn. In our tests it moved some heavy elements' by next to nothing, and Bi's in Bi₂Se₃ by over half."], "caution": "Some of these results are doubtful; see the notes after them.", "structure": {"cell": {"a": 5.043, "b": 6.408, "c": 10.704}, "sites": [["Mg", "2a", 0, 0, 0], ["Mg", "2a", 0, 0, 0.4985], ["Mg", "4d", 0, 0.2416, 0.2467], ["Mg", "4e", 0.5, 0.2503, 0.9178], ["Ga", "2b", 0.5, 0, 0.1658], ["Sn", "2b", 0.5, 0, 0.6685]], "relaxed_in": "r²SCAN", "starting_structure": "a calculated one from the Alexandria database"}, "values": {"sites": {"Mg1": {"Vzz_1e21_V_per_m2": -0.29, "asymmetry": 0.7, "isotope": "25Mg", "quadrupole_coupling_size_MHz": 1.4, "highest_NQR_line_MHz": 0.389}, "Mg2": {"Vzz_1e21_V_per_m2": -0.41, "asymmetry": 0.75, "isotope": "25Mg", "quadrupole_coupling_size_MHz": 1.97, "highest_NQR_line_MHz": 0.542}, "Mg3": {"Vzz_1e21_V_per_m2": -0.48, "asymmetry": 0.38, "isotope": "25Mg", "quadrupole_coupling_size_MHz": 2.3, "highest_NQR_line_MHz": 0.673}, "Mg4": {"Vzz_1e21_V_per_m2": 0.32, "asymmetry": 0.92, "isotope": "25Mg", "quadrupole_coupling_size_MHz": 1.53, "highest_NQR_line_MHz": 0.411}, "Ga": {"Vzz_1e21_V_per_m2": 4.93, "asymmetry": 0.11, "Vzz_axis": "along b (towards a neighbouring Sn)", "isotope": "69Ga", "quadrupole_coupling_size_MHz": 20.4, "highest_NQR_line_MHz": 10.2}, "Sn": {"Vzz_1e21_V_per_m2": 4.38, "asymmetry": 0.38}}}, "ground_state": {"method": "r²SCAN", "program": "dft", "energy_above_hull_meV_per_atom": 111, "magnetic_order": "none"}, "notes_on_the_results": {"notes": ["By Löwdin's projections, Ga's p orbital along the axis of Vzz holds 0.77 electrons, and the two across it 1.21 each on average. These counts move charge from anions to cations, so they compare only between sites with like neighbours, and to about 0.03 electron. In our tests such counts followed large changes of a gradient, but not always those of about 10%.", "At Mg1, Mg2, Mg3, Mg4 and Sn, a coarser mesh of k-points may change the gradient by up to a quarter, or by 0.04 × 10²¹ V/m² where it is small.", "Where the asymmetry is near 1, Vzz's sign and axis say little.", "The remaining notes are on the crystal's structure and ground state.", "Another structure of this formula, one from Alexandria in space group P4/mmm, lies 63 meV per atom below the crystal."]}, "run_times": {"this_property": ["r²SCAN single point with electric field gradients, 2 runs (8 atoms): 10 s (1,100 k-points) and 34 s (2,400 k-points) on 16 vCPUs.", "r²SCAN single point (8 atoms, 480 k-points): 61 s on 4 vCPUs (Intel Xeon).", "Together these used 16 vCPU-minutes."]}}